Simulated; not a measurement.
{"formula": "Ni5Pd2Pt2", "space_group": "C2/m", "property": "band gap", "method": {"name": "HSE06, without phonons or spin–orbit coupling", "program": "dft", "known_error": "In our tests HSE06 closed several narrow gaps, of up to 0.3 eV, and an optical one of 0.75 eV. A zero can also be false where the real crystal has a lower symmetry."}, "notes": ["The remaining notes are on the crystal's structure and ground state.", "r²SCAN can give a metal moments that are too large, or that the real one lacks, and can choose the wrong order."], "values": {"band_gap_eV": 0.0}, "structure": {"cell": {"a": 11.029, "b": 3.752, "c": 5.85, "beta": 108.56}, "sites": [["Ni", "2a", 0, 0, 0], ["Ni", "4i", 0.2187, 0, 0.3163], ["Ni", "4i", 0.3332, 0, 0.0049], ["Pd", "4i", 0.1204, 0, 0.6779], ["Pt", "4i", 0.4374, 0, 0.6784]], "relaxed_in": "r²SCAN", "starting_structure": "a calculated one from the Alexandria database"}, "ground_state": {"method": "r²SCAN", "program": "dft", "energy_above_hull_meV_per_atom": 31, "band_gap_eV": 0.0, "band_gap_with_spin_orbit_eV": 0.0, "magnetic_order": "ferromagnetic"}, "notes_on_the_results": {"notes": ["Neither spin has a gap at the Fermi level in HSE06."]}, "run_times": {"this_property": ["HSE06 single point with band energies (9 atoms, 135 k-points, bands at 15 k-points, spin-polarised): 47 s on 16 vCPUs (AMD EPYC).", "HSE06 single point (9 atoms, 135 k-points, spin-polarised): 78 s on 16 vCPUs (AMD EPYC).", "Together these used 33 vCPU-minutes."]}}